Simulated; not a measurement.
{"property": "formation energy and charge levels of a defect in a 2D semiconductor or insulator", "host": "monolayer WSe₂ (2H)", "formula": "WSe2", "defect": "K on a site of Se", "symbol": "K_Se", "series": ["Atoms on a site of Se, in monolayer WSe₂, with what is put in changing", "Monolayers with K on the site of an anion, with the host changing"], "method": "Plane-wave PAW DFT in our DFT code, on a free-standing monolayer that repeats only in its plane, with no symmetry and no vibrations. r²SCAN+rVV10 made 69 rough relaxations in a cell of 48 sites at one k-point, from different sites, remade bonds, random moves and net spins, and from the lowest neutral shapes among 120 relaxations in a learned potential. The search had no starts from the learned potential PET-MAD. In 3,051 other cases its starts gave a neutral form over 0.1 eV (4% of a typical gap) below the other first starts' in 1.0%, and such a form of another defect in 2.4%. That test covered only neutral states. r²SCAN+rVV10 relaxed the lowest few at each charge in the main cell of 108 sites at Γ, and HSE06, which has no dispersion here, relaxed the lowest few of those, and each charge's shape at the next. r²SCAN+rVV10 also tried HSE06's lowest. rev-vdW-DF2 relaxed only r²SCAN+rVV10's lowest, or failing that HSE06's. Each of these three functionals has its own lattice, which is held. Forces were brought under 0.025 eV/Å. The charges from −2 to +2 were tried. The screened hybrid is a single point on HSE06's structure. It is r²SCAN with a share of exact exchange that follows the sheet's calculated screening, from 6% at short range to 100% at long range. Spin–orbit coupling is only in the values that name it, which are single points with any moment along the normal. Each listed charge's lowest state in the main cell was tested by our DFT code's search for lower electronic states. A charged cell is corrected to a lone defect by our own form of the dielectric-slab correction (after Komsa and others, Phys. Rev. X 4, 031044), with r²SCAN+rVV10's static polarisabilities and the far atoms' potentials.", "lab_check_and_known_error": "This kind missed its lab check for levels, sites and ionisation energies, and passed it for the type of doping. The levels were measured by tunnelling in Mo and W dichalcogenides on substrates, while these sheets are free, and are themselves uncertain by 0.1 to 0.35 eV. With spin–orbit shifts added, HSE06's one-electron levels missed 21 measured depths by 0.30 eV on average (14% of the gap, against a mark of 10%), mostly by being shallower, and ordered 87% of clearly different pairs rightly. Its charge transition levels missed 12 by 0.29 eV (15%), the screened hybrid's by 0.27 (14%), and both ordered only 55% rightly. HSE06 had the measured type of doping in 24 of 26 cases, and the site, shape or spin in 10 of 14, some of them measured on thicker crystals, and two hosts' ionisation energies missed by 3% on average. Before doubtful measurements were set aside those were 25 of 29, 10 of 15 and, for three hosts, 6%. No formation energy was checked against a measurement. In r²SCAN+rVV10, and mostly in Mo and W dichalcogenides, a cell about twice as large moved formation energies and levels by 0.02 eV on average (under 1% of the mean energy or gap), though a shallow carrier's can move by 0.2. In that functional VASP repeated 49 formation energies to 0.02 eV on average (0.7% of their mean size), and 99 levels to under 0.01 eV (0.3% of the gap). In 59 cases from across this kind, a search with three times the starts found an HSE06 state that was over 0.1 eV lower (4% of a typical gap) at 10 of 195 charges, by up to 0.85 eV, though at none in a Mo or W dichalcogenide.", "definitions": "A defect counts as named while its guests stay near their sites and no other atom leaves its own by most of a bond. Other defects of the same atoms, such as swaps, weren't searched in full. Charge transition levels are thermodynamic, between the lowest shapes and spins found at each charge, and include the weakly screened energy of charging a sheet in vacuum. Of the band gaps, only the screened hybrid's and G₀W₀'s have that energy too, so a level just beyond another method's edge (a negative depth) can be inside a free sheet's gap. The screened hybrid's depths can be a few tenths of an eV too large, as its gap is mostly wider than G₀W₀'s and lacks spin–orbit coupling. A substrate or a dielectric would narrow the gap, and make donors and acceptors shallower. A carrier spreads over the cell if its mean weight on the outer half of the atoms is over 60% of that on all. A charge that is only such a carrier isn't counted, and a method that doesn't hold a charge has no value for its levels. A defect that is positive at mid-gap acts as a donor, and one that is negative as an acceptor, while a neutral one may still be a deep trap. There two charges are given where a level lies within 0.1 eV, and a neutral defect's spread carrier counts as given up. The screening length is 2π times the in-plane polarisability. One-electron levels are Kohn–Sham eigenvalues above that method's valence band, aligned by the far atoms with no charge correction. They're among the ten bands on either side of the last filled one, less those that spread over the cell. Without spin or spin–orbit coupling each holds two electrons. HSE06's solid reservoirs have r²SCAN+rVV10's cells, which are scaled to its own minimum unless they hold layers, chains or molecules. In a limit that is rich in one of the host's elements, the monolayer sets the other's, and no further compound is considered. A method in which the monolayer is unstable against its elements has no such limits. Heights count from the bent sheet, and nearest atoms are in Å from the defect's middle, with z along the normal. Moments are Hirshfeld's. A small v is a vacancy.", "notes": ["K_Se(-1) is counted, in r²SCAN+rVV10 and the runs that start from it, with a net spin of 0 μB and another shape. There: One K lies 1.43 Å outwards and 0.09 Å sideways from a site of Se, with 6 Se at 3.44 (×4) and 3.58 (×2) Å and 3 W at 3.60 (×2) and 3.68 Å. Of the host's atoms, these have drawn together: W–W from 3.30 to 2.84 Å.", "K_Se(-1) has another spin within 0.05 eV in HSE06, so its spin is undecided.", "At the charge +2 the whole cell distorted or no run ended, so it has no value.", "In HSE06 the level to the charge -2 lies well inside the conduction band, and isn't listed."], "host_values": {"lattice_constants_Å": {"HSE06": [3.287], "r²SCAN+rVV10": [3.299], "rev-vdW-DF2": [3.304]}, "bonds_in_HSE06_Å": {"W–Se": [2.52]}, "band_gap_eV": {"HSE06": 2.08, "screened hybrid": 2.58, "r²SCAN+rVV10": 1.7, "rev-vdW-DF2": 1.6, "r²SCAN+rVV10 with spin–orbit coupling": 1.41, "G₀W₀ from r²SCAN, on HSE06's structure": 2.35}, "valence_band_from_the_vacuum_eV": {"HSE06": -5.47, "screened hybrid": -5.77, "r²SCAN+rVV10": -5.34, "rev-vdW-DF2": -5.31, "r²SCAN+rVV10 with spin–orbit coupling": -5.09}, "static_screening_length_in_r²SCAN+rVV10_Å": 44.1, "formation_energy_eV_per_formula_unit": {"HSE06": -1.94, "r²SCAN+rVV10": -1.62, "rev-vdW-DF2": -1.48}}, "formation_energy_when_neutral_eV": {"from bcc K and solid Se (P3_121)": {"HSE06": 1.66, "r²SCAN+rVV10": 1.38, "rev-vdW-DF2": 1.43}, "on the two limits": "They are lower bounds, since a guest's own compounds with the host's elements may form first, which can raise them by several eV.", "W-rich, with K from bcc K": {"HSE06": 0.68, "r²SCAN+rVV10": 0.56, "rev-vdW-DF2": 0.69}, "Se-rich, with K from bcc K": {"HSE06": 1.66, "r²SCAN+rVV10": 1.38, "rev-vdW-DF2": 1.43}}, "charge_with_the_Fermi_level_at_mid_gap": {"HSE06": "0", "screened hybrid": "0", "r²SCAN+rVV10": "0", "rev-vdW-DF2": "0"}, "charges_stable_within_the_gap": {"HSE06": [1, 0, -1], "screened hybrid": [1, 0, -1]}, "charge_transition_levels": [{"transition": "(+1/0)", "from_the_vacuum_eV": {"HSE06": -4.67, "screened hybrid": -4.71, "r²SCAN+rVV10": -4.71, "rev-vdW-DF2": -4.71, "r²SCAN+rVV10 with spin–orbit coupling": -4.7}, "above_the_valence_band_eV": {"HSE06": 0.81, "screened hybrid": 1.06, "r²SCAN+rVV10": 0.63, "rev-vdW-DF2": 0.6, "r²SCAN+rVV10 with spin–orbit coupling": 0.39}, "below_the_conduction_band_eV": {"HSE06": 1.27, "screened hybrid": 1.52, "r²SCAN+rVV10": 1.07, "rev-vdW-DF2": 0.99, "r²SCAN+rVV10 with spin–orbit coupling": 1.02}}, {"transition": "(0/-1)", "caution": "Some of these results are doubtful; see the notes after them.", "from_the_vacuum_eV": {"HSE06": -3.62, "screened hybrid": -3.64, "r²SCAN+rVV10": -3.67, "rev-vdW-DF2": -3.8, "r²SCAN+rVV10 with spin–orbit coupling": -3.67}, "above_the_valence_band_eV": {"HSE06": 1.86, "screened hybrid": 2.13, "r²SCAN+rVV10": 1.68, "rev-vdW-DF2": 1.52, "r²SCAN+rVV10 with spin–orbit coupling": 1.42}, "below_the_conduction_band_eV": {"HSE06": 0.22, "screened hybrid": 0.45, "r²SCAN+rVV10": 0.02, "rev-vdW-DF2": 0.08, "r²SCAN+rVV10 with spin–orbit coupling": -0.01}, "notes_on_the_results": {"caution": ["At the charge -1, r²SCAN+rVV10 has another shape or spin than HSE06, and rev-vdW-DF2 starts from that."]}}], "agreement_of_the_methods": "HSE06, r²SCAN+rVV10 and rev-vdW-DF2 agree on the sign of the formation energy from the elements, and span 0.28 eV, or 17% of the largest. HSE06, screened hybrid, r²SCAN+rVV10 and rev-vdW-DF2 agree on its charge at mid-gap. From the vacuum, the 4 functionals' (+1/0) levels span 0.04 eV, or 2% of HSE06's gap. From the vacuum, the 4 functionals' (0/-1) levels span 0.18 eV, or 9% of HSE06's gap.", "states": [{"charge": 1, "method": "HSE06", "net_spin_μB": 0, "structure": "One K lies 1.81 Å outwards from a site of Se, with 6 Se at 3.64 (×3) and 3.67 (×3) Å and 3 W at 3.95 (×2) and 3.96 Å.", "Bader_charges_e": ["K +0.89"], "one_electron_levels_in_the_gap_eV": {"HSE06": ["1.52 (×2): empty, 69% on W, 30% on Se"], "r²SCAN+rVV10 with spin–orbit coupling": ["0.80 (×2): empty", "0.97 (×2): empty"]}, "charge_correction_eV": 0.95, "nearest_atoms": ["K 0.01 0.00 3.40", "W -1.55 0.89 -0.13", "W -0.01 -1.77 -0.13", "W 1.53 0.89 -0.13", "Se 1.58 -2.75 1.59", "Se -1.60 2.75 1.59", "Se -3.19 0.00 1.59", "Se 3.17 0.00 1.59", "Se 1.58 2.76 1.59", "Se -1.60 -2.75 1.59", "Se -0.01 0.00 -1.88"]}, {"charge": 0, "method": "HSE06", "net_spin_μB": 1, "structure": "One K lies 1.59 Å outwards and 0.06 Å sideways from a site of Se, with 6 Se at 3.50 (×2), 3.58 (×3) and 3.59 Å and 3 W at 3.74 and 3.78 (×2) Å.", "largest_moments_μB": ["W 0.47", "W 0.45", "W -0.08", "W -0.07"], "Bader_charges_e": ["K +0.86"], "one_electron_levels_in_the_gap_eV": {"HSE06": ["0.78: up, filled, 69% on W, 30% on Se", "1.87: up, empty, 71% on W, 27% on Se", "1.87: down, empty, 66% on W, 32% on Se", "1.94: down, empty, 71% on W, 28% on Se"], "r²SCAN+rVV10 with spin–orbit coupling": ["0.59: filled", "1.15: empty", "1.24: empty", "1.35: empty"]}, "nearest_atoms": ["K 0.00 0.03 3.16", "W 0.01 -1.76 -0.11", "W 1.62 0.82 -0.16", "W -1.62 0.83 -0.16", "Se -1.59 -2.76 1.59", "Se 1.61 2.70 1.57", "Se 1.60 -2.76 1.59", "Se -1.60 2.70 1.57", "Se -3.21 -0.04 1.59", "Se 3.21 -0.05 1.60", "Se 0.00 -0.01 -1.88"]}, {"charge": -1, "method": "HSE06", "net_spin_μB": 2, "structure": "One K lies 1.41 Å outwards from a site of Se, with 6 Se at 3.48 Å and 3 W at 3.63 Å.", "largest_moments_μB": ["W 0.60", "W 0.60", "W 0.60", "W -0.08", "W -0.08", "W -0.08"], "Bader_charges_e": ["K +0.83"], "one_electron_levels_in_the_gap_eV": {"HSE06": ["1.08 (×2): up, filled, 70% on W, 28% on Se", "0.09: down, filled, 70% on W, 23% on Se, 7% on K"], "r²SCAN+rVV10 with spin–orbit coupling": ["0.90 (×2): filled"]}, "charge_correction_eV": 0.61, "nearest_atoms": ["K 0.00 0.00 2.98", "W -1.60 0.92 -0.15", "W 0.00 -1.84 -0.15", "W 1.59 0.92 -0.15", "Se 1.59 -2.76 1.58", "Se 1.59 2.76 1.58", "Se -3.19 0.00 1.59", "Se -1.60 2.76 1.59", "Se 3.19 0.00 1.58", "Se -1.60 -2.76 1.59", "Se 0.00 0.00 -1.85"], "next_states_found": [{"higher_by_eV": {"HSE06": 0.03}, "net_spin_μB": 0, "structure": "One K lies 1.46 Å outwards and 0.11 Å sideways from a site of Se, with 6 Se at 3.44 (×4) and 3.60 (×2) Å and 3 W at 3.63 (×2) and 3.69 Å. Of the host's atoms, these have drawn together: W–W from 3.29 to 2.84 Å."}]}], "run_times": ["r²SCAN+rVV10 single point in our DFT code (48 atoms): 18 s on 4 vCPUs (AMD EPYC).", "r²SCAN+rVV10 rough relaxations of the search, up to eight in turn, in our DFT code, 19 runs (48 atoms): 32 to 9,922 s each on 4 vCPUs (AMD EPYC 9755).", "relaxations with a learned potential, and not DFT (48 atoms): 4 s on one shared H100.", "r²SCAN+rVV10 single point in our DFT code, 5 runs (108 atoms): 36 to 157 s each on 16 vCPUs (AMD EPYC, AMD EPYC 9755).", "r²SCAN+rVV10 relaxation in our DFT code, 8 runs (108 atoms): 107 to 385 s each on 16 vCPUs (AMD EPYC 9755).", "HSE06 single point in our DFT code (108 atoms): 14 s on one H200.", "HSE06 relaxation in our DFT code, 12 runs (108 atoms): 13 to 43 s each on one H100.", "HSE06 search for a lower electronic state in our DFT code, 5 runs (108 atoms): 41 to 99 s each on one H100.", "r²SCAN+rVV10 search for a lower electronic state in our DFT code, 4 runs (108 atoms): 513 to 732 s each on 16 vCPUs (AMD EPYC 9755).", "screened hybrid single point in our DFT code (108 atoms): 24 s on one H100.", "screened hybrid single point with a search for a lower electronic state in our DFT code, 4 runs (108 atoms): 40 to 130 s each on one H100.", "rev-vdW-DF2 single point in our DFT code (108 atoms): 27 s on 16 vCPUs (AMD EPYC).", "rev-vdW-DF2 relaxation with a search for a lower electronic state in our DFT code, 4 runs (108 atoms): 117 to 518 s each on 16 vCPUs (AMD EPYC 9755).", "r²SCAN+rVV10 spin–orbit single point in our DFT code (108 atoms): 14 s on one H100.", "r²SCAN+rVV10 spin–orbit single point with a search for a lower electronic state in our DFT code, 3 runs (108 atoms): 20 to 43 s each on one H100."]}